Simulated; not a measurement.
{"material": "amorphous SiO₂/largely crystalline HfO₂ with an oxide layer of 75% Sr and 25% B", "family": "dipole layers between amorphous silica and largely crystalline hafnia", "design": {"dopant": "B", "codopant": "Sr", "share": 75}, "added_cations_1e14_per_cm2": {"B": 1.81, "Sr": 5.44}, "method": "Learned potentials made this structure. NEP89 quenched the two films, and PET-MAD relaxed them, and then, with every mass set to 25 u, melted the middle of the stack at 5000 K, held it at 3200 K for 4.5 ps, cooled it to 1400 K in 9 ps and then to 100 K, and relaxed it. r²SCAN at 500 eV (PAW, Γ point, dipole correction) then relaxed it for up to 12 steps, towards 0.12 eV/Å. Atoms tagged 0 stayed where the potentials put them, and those tagged 2 moved as one body. The undoped stacks' and crystalline oxides' values were calculated beforehand in the DFT code, with the same PAW files. A threshold shift is the vacuum step of a blank, which is the same stack with a layer of HfO₂, less this stack's.", "check_against_measurements": "This method missed its check: for six elements, differences between mean shifts were 0.32 V off, where 0.25 was allowed and predicting no change gives 0.44. That supports a large change's direction, and not its size. The other quantities are unchecked. No measured shift was compared for B. Measured with Sr alone, in other stacks: the most negative of five caps of unknown dose (Kirsch et al., Applied Physics Letters, 2008), whose shifts were 0.25 to 0.6 V in size (Sivasubramani et al., VLSI Symposium 2007).", "limits": "There is no silicon channel, gate metal or fixed charge, and the layer was put at the interface by hand. The potentials have no explicit long-range electrostatics. PET-MAD's energies favour large dipoles more than r²SCAN's do, so it probably exaggerates differences between layers. The slab's free faces can set its gap. The melt's height is fixed by an assumed volume for each oxide, which the added thickness mostly repeats.", "note": "This is one small glass. Its step scatters from glass to glass by 0.6 to 1.2 V, depending on the layer, so only the mean of many is a prediction. A state's shares are as the DFT code divides it among the atoms, and another division would give other shares.", "zero_of_the_shifts": "The blank only adds HfO₂ to HfO₂, which should shift nothing, yet its vacuum step lies 0.26 ± 0.05 V from that of the stack with no layer, for an unknown cause. So the zero of these shifts is unsure by about that much, and those from the blank were mostly more negative than the measured ones.", "threshold_shift_of_all_cells_V": {"mean": -0.932, "standard_error": 0.089, "cells": 127, "mean_from_the_stack_with_no_layer": -0.661}, "r2SCAN": {"vacuum_step_hafnia_less_silica_eV": 0.221, "slab_gap_eV": 3.151, "highest_filled_state_shares": {"Si": 0.0, "O": 0.94, "Hf": 0.04, "Sr": 0.01, "B": 0.01}, "lowest_empty_state_shares": {"Si": 0.18, "O": 0.67, "Hf": 0.02, "Sr": 0.13, "B": 0.0}, "threshold_shift_V": -2.526, "largest_force_left_eV_per_angstrom": 0.081, "dopants": {"B": {"effective_coordination_number": 2.95, "oxygen_bond_angstrom": 1.391, "share_of_its_oxygens_on_Si": 0.17, "share_of_its_oxygens_on_Hf": 0.67}, "Sr": {"effective_coordination_number": 5.34, "oxygen_bond_angstrom": 2.534, "share_of_its_oxygens_on_Si": 0.5, "share_of_its_oxygens_on_Hf": 0.58}}, "Si_O_Si_bridges": 43, "oxygens_on_one_Si": 10, "O_O_bonds": 0}, "structure_from_the_learned_potentials": {"cell_angstrom": [10.5, 10.5, 29.0], "elements": "Si O Si Si Si O O Si O O Si O O O O O Si O Si O O O O Si O Si Si O O O O Si O O O Si Si Si O O O Si Si Si Si O Si O O O O O O Si O O Si O O O O O O O O O Si O O Si O O Hf Hf O O O O Hf O Hf O O O O O O O Hf O O O O Hf Hf O O O Hf Hf O O Hf Hf O O O Hf O O O O O O O Hf Hf O Hf O O O O O O O O Hf O Hf O Hf Hf O O Hf O Hf O Hf O Hf Hf O O Sr O O O O Sr Sr O Sr O B O Sr O B Sr", "tags": "00010100000110000111010101100011010000111011011010101100001101001110101121222121112211121121222212212221221122112221221111221112121121122122111111111111111111111", "positions_angstrom": [[4.517, 4.554, 6.289], [3.075, 4.313, 6.982], [4.161, 9.939, 6.306], [7.572, 7.233, 12.619], [8.043, 7.101, 6.371], [4.27, 0.902, 10.31], [4.951, 3.144, 5.632], [3.866, 0.668, 8.787], [1.1, 3.578, 8.649], [8.564, 9.489, 8.737], [5.426, 1.963, 6.649], [9.299, 10.062, 11.234], [1.849, 1.618, 11.118], [9.339, 2.092, 8.377], [1.422, 2.11, 6.541], [8.844, 5.83, 5.775], [1.598, 0.598, 7.122], [3.492, 5.168, 11.424], [3.444, 9.692, 14.994], [7.976, 7.83, 11.059], [9.036, 8.365, 6.433], [4.181, 7.727, 11.598], [6.899, 2.22, 7.215], [0.593, 10.355, 15.05], [2.257, 0.732, 8.6], [3.937, 6.502, 10.524], [9.0, 8.797, 10.227], [7.51, 6.721, 7.869], [4.508, 1.939, 8.003], [8.569, 0.456, 6.48], [2.504, 6.916, 9.785], [1.212, 7.348, 10.724], [5.689, 4.797, 7.396], [1.012, 6.064, 11.762], [2.621, 10.382, 6.086], [6.006, 6.187, 8.168], [9.541, 4.578, 6.49], [8.461, 1.982, 6.996], [1.244, 3.704, 12.566], [5.284, 6.16, 9.674], [10.367, 7.862, 9.987], [9.264, 9.726, 7.27], [3.408, 1.273, 11.644], [3.147, 8.741, 12.36], [1.624, 3.633, 7.096], [3.093, 8.418, 13.978], [9.478, 0.241, 12.693], [5.227, 0.574, 5.834], [6.669, 8.393, 13.344], [0.638, 4.596, 6.231], [10.075, 3.38, 10.624], [5.017, 7.252, 7.447], [1.694, 8.543, 11.69], [2.175, 5.079, 12.432], [9.304, 4.631, 8.124], [4.519, 5.859, 5.298], [5.155, 7.275, 5.821], [0.322, 10.137, 7.315], [0.375, 9.174, 16.079], [2.718, 5.262, 13.918], [6.736, 7.377, 5.437], [10.484, 1.316, 15.414], [4.384, 8.617, 5.399], [4.37, 9.854, 7.945], [6.851, 5.761, 12.536], [8.167, 0.526, 13.597], [0.645, 2.537, 11.595], [8.979, 3.137, 5.974], [5.867, 2.419, 17.764], [10.008, 3.449, 9.009], [3.424, 10.304, 12.338], [10.074, 1.755, 12.495], [3.744, 3.089, 22.182], [0.271, 9.283, 18.224], [8.988, 1.678, 21.697], [3.747, 1.717, 23.656], [1.997, 4.207, 21.88], [3.462, 9.038, 16.465], [0.246, 3.092, 22.177], [7.118, 5.622, 19.701], [7.347, 9.276, 18.21], [3.771, 5.808, 19.072], [5.493, 1.678, 21.696], [3.742, 6.976, 23.627], [9.033, 0.106, 17.84], [0.182, 8.102, 20.021], [7.113, 0.307, 19.531], [2.0, 9.464, 21.868], [5.438, 6.912, 19.511], [1.53, 7.665, 17.904], [7.245, 4.537, 23.701], [8.613, 3.619, 15.018], [3.742, 4.534, 23.702], [0.248, 8.347, 22.148], [5.493, 5.685, 23.266], [8.993, 4.204, 21.885], [8.979, 2.738, 17.809], [3.751, 9.773, 23.686], [8.998, 0.422, 23.274], [8.668, 1.984, 15.946], [5.493, 4.205, 21.89], [0.247, 4.537, 23.695], [7.248, 8.343, 22.152], [2.142, 6.879, 19.575], [0.244, 6.977, 23.62], [5.49, 6.932, 21.674], [3.832, 2.821, 19.928], [9.047, 6.684, 19.569], [5.502, 9.461, 21.871], [1.997, 6.936, 21.67], [4.79, 10.412, 14.613], [7.348, 2.834, 20.016], [7.242, 1.719, 23.658], [0.249, 9.774, 23.686], [0.247, 1.718, 23.647], [8.97, 1.401, 19.544], [3.749, 8.344, 22.15], [7.242, 6.977, 23.629], [0.286, 4.043, 18.234], [3.782, 8.079, 20.073], [8.994, 5.261, 17.987], [0.098, 2.822, 19.999], [8.989, 6.933, 21.671], [7.252, 9.774, 23.692], [7.374, 9.194, 16.104], [6.001, 7.796, 17.866], [0.264, 0.281, 19.66], [1.996, 5.685, 23.259], [9.008, 7.991, 18.013], [7.242, 3.091, 22.183], [0.51, 5.539, 19.55], [6.691, 9.986, 14.526], [8.995, 5.685, 23.261], [2.262, 10.285, 18.086], [7.357, 8.14, 20.025], [5.5, 0.423, 23.275], [2.001, 1.68, 21.695], [7.312, 4.126, 18.38], [8.997, 9.462, 21.869], [2.0, 0.423, 23.272], [8.866, 6.942, 13.569], [2.052, 1.354, 19.608], [5.231, 1.266, 19.616], [6.699, 1.474, 15.736], [3.658, 0.326, 20.201], [7.689, 6.692, 16.108], [0.051, 9.916, 13.577], [1.786, 2.578, 17.979], [1.287, 4.737, 16.646], [4.627, 2.749, 15.697], [5.122, 4.21, 13.512], [1.644, 6.938, 15.676], [3.916, 2.418, 12.593], [2.102, 2.829, 15.223], [4.704, 10.496, 17.902], [3.513, 9.941, 17.584], [2.194, 0.255, 14.899], [3.862, 3.961, 17.758], [6.196, 4.991, 17.057], [5.659, 2.198, 16.384], [9.115, 4.676, 12.956]]}, "structure_after_r2SCAN": {"cell_angstrom": [10.5, 10.5, 29.0], "elements": "Si O Si Si Si O O Si O O Si O O O O O Si O Si O O O O Si O Si Si O O O O Si O O O Si Si Si O O O Si Si Si Si O Si O O O O O O Si O O Si O O O O O O O O O Si O O Si O O Hf Hf O O O O Hf O Hf O O O O O O O Hf O O O O Hf Hf O O O Hf Hf O O Hf Hf O O O Hf O O O O O O O Hf Hf O Hf O O O O O O O O Hf O Hf O Hf Hf O O Hf O Hf O Hf O Hf Hf O O Sr O O O O Sr Sr O Sr O B O Sr O B Sr", "tags": "00010100000110000111010101100011010000111011011010101100001101001110101121222121112211121121222212212221221122112221221111221112121121122122111111111111111111111", "positions_angstrom": [[4.517, 4.554, 6.289], [3.075, 4.313, 6.982], [4.161, 9.939, 6.306], [7.652, 7.346, 12.616], [8.043, 7.101, 6.371], [4.366, 0.896, 10.271], [4.951, 3.144, 5.632], [3.866, 0.668, 8.787], [1.1, 3.578, 8.649], [8.564, 9.489, 8.737], [5.426, 1.963, 6.649], [9.49, 10.136, 11.082], [2.02, 1.905, 10.962], [9.339, 2.092, 8.377], [1.422, 2.11, 6.541], [8.844, 5.83, 5.775], [1.598, 0.598, 7.122], [3.555, 5.324, 11.423], [3.534, 9.955, 14.825], [8.026, 7.948, 11.062], [9.036, 8.365, 6.433], [4.224, 7.925, 11.483], [6.899, 2.22, 7.215], [0.664, 10.547, 14.904], [2.257, 0.732, 8.6], [3.982, 6.626, 10.499], [9.072, 8.835, 10.199], [7.51, 6.721, 7.869], [4.508, 1.939, 8.003], [8.569, 0.456, 6.48], [2.558, 6.993, 9.719], [1.26, 7.416, 10.656], [5.689, 4.797, 7.396], [1.066, 6.155, 11.708], [2.621, 10.382, 6.086], [6.006, 6.187, 8.168], [9.541, 4.578, 6.49], [8.461, 1.982, 6.996], [1.325, 3.837, 12.547], [5.329, 6.216, 9.671], [10.404, 7.872, 9.903], [9.264, 9.726, 7.27], [3.516, 1.444, 11.562], [3.164, 8.909, 12.261], [1.624, 3.633, 7.096], [3.174, 8.616, 13.882], [9.585, 0.328, 12.538], [5.227, 0.574, 5.834], [6.762, 8.485, 13.387], [0.638, 4.596, 6.231], [10.104, 3.47, 10.615], [5.017, 7.252, 7.447], [1.721, 8.635, 11.596], [2.238, 5.221, 12.421], [9.304, 4.631, 8.124], [4.519, 5.859, 5.298], [5.155, 7.275, 5.821], [0.322, 10.137, 7.315], [0.48, 9.404, 15.976], [2.768, 5.435, 13.898], [6.736, 7.377, 5.437], [10.523, 1.485, 15.257], [4.384, 8.617, 5.399], [4.37, 9.854, 7.945], [6.93, 5.884, 12.521], [8.179, 0.647, 13.243], [0.768, 2.684, 11.542], [8.979, 3.137, 5.974], [6.062, 2.768, 17.57], [10.008, 3.449, 9.009], [3.312, 10.489, 12.246], [10.28, 1.796, 12.407], [3.882, 3.506, 22.008], [0.435, 9.632, 18.092], [9.126, 2.095, 21.523], [3.884, 2.133, 23.482], [2.135, 4.623, 21.706], [3.606, 9.393, 16.325], [0.384, 3.509, 22.004], [7.223, 6.015, 19.473], [7.48, 9.653, 18.056], [3.94, 6.173, 18.914], [5.631, 2.095, 21.522], [3.88, 7.393, 23.453], [9.138, 0.546, 17.633], [0.314, 8.485, 19.852], [7.254, 0.692, 19.372], [2.137, 9.88, 21.694], [5.566, 7.326, 19.35], [1.712, 8.046, 17.781], [7.383, 4.954, 23.527], [8.841, 3.739, 14.996], [3.879, 4.951, 23.528], [0.386, 8.763, 21.974], [5.631, 6.101, 23.092], [9.131, 4.62, 21.712], [9.124, 3.12, 17.716], [3.889, 10.189, 23.512], [9.136, 0.839, 23.1], [8.762, 2.115, 15.99], [5.631, 4.621, 21.716], [0.385, 4.954, 23.521], [7.386, 8.76, 21.978], [2.305, 7.223, 19.431], [0.382, 7.393, 23.446], [5.628, 7.348, 21.5], [3.962, 3.197, 19.713], [9.181, 7.068, 19.407], [5.64, 9.878, 21.697], [2.135, 7.353, 21.496], [4.866, 10.642, 14.349], [7.477, 3.241, 19.837], [7.38, 2.135, 23.484], [0.387, 10.191, 23.512], [0.385, 2.134, 23.473], [9.096, 1.802, 19.42], [3.887, 8.761, 21.976], [7.38, 7.394, 23.455], [0.389, 4.423, 18.11], [3.91, 8.471, 19.889], [9.132, 5.648, 17.814], [0.255, 3.213, 19.844], [9.127, 7.35, 21.497], [7.389, 10.19, 23.518], [7.57, 9.61, 15.94], [6.126, 8.202, 17.681], [0.382, 0.664, 19.487], [2.134, 6.101, 23.085], [9.145, 8.39, 17.867], [7.38, 3.507, 22.009], [0.625, 5.932, 19.403], [6.775, 10.242, 14.345], [9.132, 6.101, 23.087], [2.389, 10.677, 17.901], [7.483, 8.53, 19.849], [5.638, 0.839, 23.101], [2.139, 2.097, 21.521], [7.44, 4.515, 18.167], [9.135, 9.878, 21.695], [2.138, 0.839, 23.098], [8.975, 7.06, 13.519], [2.187, 1.726, 19.444], [5.372, 1.655, 19.452], [6.777, 1.743, 15.531], [3.804, 0.71, 20.031], [7.818, 7.092, 15.926], [0.079, 9.988, 13.493], [1.88, 2.91, 17.792], [1.461, 5.106, 16.579], [4.672, 2.96, 15.59], [5.22, 4.374, 13.554], [1.764, 7.226, 15.584], [4.127, 2.573, 12.452], [2.084, 3.046, 15.255], [4.824, 10.926, 17.71], [3.643, 10.334, 17.412], [2.251, 0.479, 14.716], [3.982, 4.334, 17.574], [6.344, 5.323, 16.779], [5.764, 2.459, 16.223], [9.174, 4.768, 12.941]]}, "run_times": ["melt and quench of 2 cells with the learned potential PET-MAD, 64 runs (161 atoms): 2,542 to 6,473 s each on 4 vCPUs (AMD EPYC, Intel Xeon).", "r²SCAN relaxation, 127 runs (161 atoms): 115 to 875 s each on 16 vCPUs (AMD EPYC, Intel Xeon).", "HSE06 single point, 4 runs (161 atoms): 391 to 465 s each on 16 vCPUs (AMD EPYC)."]}